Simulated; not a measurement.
{"material": "amorphous SiO₂/largely crystalline HfO₂ with an oxide layer of 75% Mo and 25% Pa", "family": "dipole layers between amorphous silica and largely crystalline hafnia", "design": {"dopant": "Pa", "codopant": "Mo", "share": 75}, "added_cations_1e14_per_cm2": {"Mo": 5.44, "Pa": 1.81}, "method": "Learned potentials made this structure. NEP89 quenched the two films, and PET-MAD relaxed them, and then, with every mass set to 25 u, melted the middle of the stack at 5000 K, held it at 3200 K for 4.5 ps, cooled it to 1400 K in 9 ps and then to 100 K, and relaxed it. r²SCAN at 500 eV (PAW, Γ point, dipole correction) then relaxed it for up to 12 steps, towards 0.12 eV/Å. Atoms tagged 0 stayed where the potentials put them, and those tagged 2 moved as one body. The undoped stacks' and crystalline oxides' values were calculated beforehand in the DFT code, with the same PAW files. A threshold shift is the vacuum step of a blank, which is the same stack with a layer of HfO₂, less this stack's.", "check_against_measurements": "This method missed its check: for six elements, differences between mean shifts were 0.32 V off, where 0.25 was allowed and predicting no change gives 0.44. That supports a large change's direction, and not its size. The other quantities are unchecked. No measured shift was compared for Mo. No measured shift was compared for Pa.", "limits": "There is no silicon channel, gate metal or fixed charge, and the layer was put at the interface by hand. The potentials have no explicit long-range electrostatics. PET-MAD's energies favour large dipoles more than r²SCAN's do, so it probably exaggerates differences between layers. The slab's free faces can set its gap. The melt's height is fixed by an assumed volume for each oxide, which the added thickness mostly repeats.", "note": "This is one small glass. Its step scatters from glass to glass by 0.6 to 1.2 V, depending on the layer, so only the mean of many is a prediction. A state's shares are as the DFT code divides it among the atoms, and another division would give other shares.", "zero_of_the_shifts": "The blank only adds HfO₂ to HfO₂, which should shift nothing, yet its vacuum step lies 0.26 ± 0.05 V from that of the stack with no layer, for an unknown cause. So the zero of these shifts is unsure by about that much, and those from the blank were mostly more negative than the measured ones. This layer's mean shift is negative from the blank and positive from the stack with no layer, so the calculation doesn't show which way it moves a threshold.", "threshold_shift_of_all_cells_V": {"mean": -0.238, "standard_error": 0.08, "cells": 124, "mean_from_the_stack_with_no_layer": 0.026}, "r2SCAN": {"vacuum_step_hafnia_less_silica_eV": -1.036, "slab_gap_eV": 2.18, "highest_filled_state_shares": {"O": 0.93, "Si": 0.0, "Hf": 0.05, "Mo": 0.0, "Pa": 0.01}, "lowest_empty_state_shares": {"O": 0.36, "Si": 0.01, "Hf": 0.01, "Mo": 0.62, "Pa": 0.01}, "threshold_shift_V": -0.644, "largest_force_left_eV_per_angstrom": 0.778, "dopants": {"Mo": {"effective_coordination_number": 4.25, "oxygen_bond_angstrom": 1.81, "share_of_its_oxygens_on_Si": 0.28, "share_of_its_oxygens_on_Hf": 0.28}, "Pa": {"effective_coordination_number": 5.04, "oxygen_bond_angstrom": 2.154, "share_of_its_oxygens_on_Si": 0.36, "share_of_its_oxygens_on_Hf": 0.36}}, "Si_O_Si_bridges": 42, "oxygens_on_one_Si": 12, "O_O_bonds": 0}, "structure_from_the_learned_potentials": {"cell_angstrom": [10.5, 10.5, 31.0], "elements": "O O Si O O Si O Si Si O O O Si O O O O O O O O O O Si O O O O O Si Si O Si Si O O O O Si O O O O Si Si O Si Si Si O O Si Si O Si O O O Si O O O Si O Si O O Si O O O Si O O Hf O O O Hf O Hf O O O O O O Hf O O Hf O O O O O Hf O Hf O Hf O Hf O Hf Hf O Hf Hf Hf O Hf O O Hf O O Hf O Hf O Hf O O O O O O O O Hf Hf O Hf O O O O Hf O Hf O O O O O O Mo O O O O Pa O O O O Mo O O Mo O Pa O O O O Mo O Mo O O O O Mo", "tags": "1011100100000111101111000110011001011110001000101000001011010010000110101212212112111221121111211222112222122221212121221122122111121112222112121111111111111111111111111111111", "positions_angstrom": [[6.42, 6.667, 11.015], [4.267, 9.809, 8.933], [9.883, 0.613, 13.115], [9.746, 4.92, 13.145], [10.285, 10.377, 14.486], [1.011, 0.326, 6.885], [6.202, 9.382, 7.012], [6.948, 0.053, 12.097], [4.406, 6.244, 7.354], [1.91, 1.123, 5.784], [3.037, 5.492, 7.745], [6.726, 3.792, 5.324], [10.164, 8.204, 6.773], [1.072, 6.419, 10.227], [7.957, 3.242, 14.049], [0.258, 10.46, 11.894], [8.452, 3.31, 11.546], [7.624, 4.59, 7.743], [2.097, 8.96, 10.485], [4.906, 9.091, 14.864], [10.224, 2.219, 13.171], [2.556, 0.744, 10.637], [8.337, 10.475, 8.003], [10.288, 6.881, 9.314], [7.386, 8.302, 9.051], [2.048, 4.125, 9.528], [7.291, 9.059, 11.519], [5.408, 3.419, 7.606], [9.9, 5.67, 8.308], [1.842, 10.123, 11.657], [5.016, 6.272, 11.748], [10.489, 1.35, 7.591], [3.357, 1.663, 6.311], [2.242, 5.362, 10.576], [8.288, 2.269, 6.671], [2.202, 4.527, 12.048], [3.718, 6.1, 10.731], [8.547, 5.428, 15.412], [7.563, 7.774, 10.554], [9.252, 4.658, 5.821], [2.946, 2.609, 7.592], [0.332, 9.541, 6.16], [6.136, 4.024, 16.129], [2.288, 4.052, 7.92], [7.985, 3.82, 6.352], [8.599, 2.178, 9.307], [7.559, 2.549, 10.465], [4.647, 9.438, 7.392], [2.75, 10.089, 9.468], [0.233, 6.815, 6.138], [1.908, 10.267, 8.11], [6.268, 4.406, 8.596], [8.918, 1.454, 7.909], [4.84, 5.424, 5.988], [9.978, 5.681, 14.576], [10.433, 8.205, 8.387], [5.077, 4.805, 12.568], [6.492, 3.69, 10.0], [7.622, 9.087, 7.666], [9.075, 7.127, 10.445], [4.16, 0.255, 6.538], [5.475, 5.844, 8.563], [9.168, 3.424, 12.953], [4.175, 7.852, 7.144], [10.364, 5.351, 6.776], [8.543, 8.26, 6.613], [1.026, 4.237, 6.919], [4.452, 7.557, 14.516], [2.856, 7.514, 14.779], [4.233, 2.712, 5.394], [6.818, 1.198, 10.928], [5.255, 3.833, 6.01], [0.668, 7.721, 22.082], [6.759, 0.742, 25.615], [6.966, 9.803, 21.582], [6.762, 4.242, 25.625], [1.508, 0.74, 25.616], [3.146, 9.913, 18.405], [2.803, 9.483, 25.247], [0.628, 1.928, 19.78], [8.035, 8.3, 18.826], [9.529, 2.49, 23.856], [4.121, 2.838, 11.007], [1.245, 6.472, 19.698], [3.263, 4.556, 15.078], [9.201, 7.742, 25.668], [6.807, 5.989, 23.664], [6.79, 2.557, 21.47], [5.792, 2.72, 19.834], [6.804, 9.492, 23.658], [1.366, 5.805, 21.518], [2.811, 4.319, 21.242], [5.845, 7.837, 21.888], [8.704, 9.287, 20.489], [6.808, 2.499, 23.662], [4.039, 4.553, 17.945], [2.021, 7.828, 18.517], [1.556, 5.986, 23.664], [2.806, 2.486, 25.249], [6.76, 7.743, 25.617], [4.913, 7.908, 19.757], [0.332, 4.198, 22.01], [8.055, 9.489, 25.242], [4.276, 9.485, 23.856], [0.142, 0.74, 24.142], [8.056, 2.488, 25.246], [8.008, 6.762, 20.411], [8.056, 5.989, 25.249], [2.805, 5.984, 25.251], [0.141, 7.739, 24.143], [3.949, 7.736, 25.674], [4.288, 3.953, 19.826], [3.954, 4.234, 25.676], [2.78, 0.707, 21.645], [5.39, 7.736, 24.146], [3.08, 2.327, 19.615], [4.278, 5.987, 23.863], [9.757, 0.534, 20.37], [1.508, 7.736, 25.619], [0.145, 4.24, 24.146], [5.7, 0.784, 22.022], [6.629, 5.872, 21.583], [9.2, 0.737, 25.667], [9.527, 9.49, 23.85], [1.884, 6.105, 17.152], [3.948, 0.731, 25.669], [1.558, 2.496, 23.662], [5.146, 1.222, 15.578], [5.552, 4.172, 22.065], [0.307, 0.691, 22.05], [5.426, 5.842, 17.294], [5.395, 4.239, 24.15], [1.954, 2.939, 17.087], [1.791, 2.414, 21.407], [5.218, 5.901, 20.109], [4.281, 2.489, 23.862], [1.554, 9.487, 23.66], [9.204, 4.237, 25.669], [5.39, 0.737, 24.144], [6.407, 7.391, 18.181], [1.816, 9.48, 21.55], [1.511, 4.239, 25.624], [3.113, 8.263, 20.565], [9.528, 5.989, 23.86], [0.065, 0.913, 17.012], [3.917, 7.28, 18.12], [8.468, 9.602, 17.318], [7.833, 3.745, 15.812], [5.25, 6.575, 15.493], [1.045, 8.739, 17.005], [7.296, 4.837, 18.089], [7.687, 1.498, 15.942], [1.269, 8.905, 14.96], [8.294, 0.462, 12.905], [0.843, 9.728, 19.752], [6.265, 9.386, 19.747], [2.512, 9.824, 13.082], [8.626, 5.278, 19.208], [5.583, 0.19, 12.96], [7.871, 4.338, 20.877], [8.794, 0.878, 17.165], [0.528, 4.674, 15.332], [2.05, 1.009, 18.225], [4.747, 7.329, 12.93], [10.414, 7.199, 14.47], [8.468, 1.331, 18.849], [9.04, 3.19, 16.938], [2.085, 4.568, 16.322], [3.626, 2.122, 13.55], [3.727, 3.515, 12.466], [2.772, 0.119, 15.495], [8.159, 1.052, 21.517], [9.225, 6.769, 18.28], [10.002, 4.318, 19.159], [4.308, 0.307, 14.475]]}, "structure_after_r2SCAN": {"cell_angstrom": [10.5, 10.5, 31.0], "elements": "O O Si O O Si O Si Si O O O Si O O O O O O O O O O Si O O O O O Si Si O Si Si O O O O Si O O O O Si Si O Si Si Si O O Si Si O Si O O O Si O O O Si O Si O O Si O O O Si O O Hf O O O Hf O Hf O O O O O O Hf O O Hf O O O O O Hf O Hf O Hf O Hf O Hf Hf O Hf Hf Hf O Hf O O Hf O O Hf O Hf O Hf O O O O O O O O Hf Hf O Hf O O O O Hf O Hf O O O O O O Mo O O O O Pa O O O O Mo O O Mo O Pa O O O O Mo O Mo O O O O Mo", "tags": "1011100100000111101111000110011001011110001000101000001011010010000110101212212112111221121111211222112222122221212121221122122111121112222112121111111111111111111111111111111", "positions_angstrom": [[6.452, 6.681, 10.976], [4.267, 9.809, 8.933], [9.986, 0.509, 13.049], [10.062, 4.784, 13.088], [10.469, 10.384, 14.451], [1.011, 0.326, 6.885], [6.202, 9.382, 7.012], [7.06, 0.067, 12.1], [4.406, 6.244, 7.354], [1.91, 1.123, 5.784], [3.037, 5.492, 7.745], [6.726, 3.792, 5.324], [10.164, 8.204, 6.773], [1.062, 6.363, 10.229], [8.354, 3.044, 14.108], [0.178, 10.232, 11.791], [8.474, 3.366, 11.57], [7.624, 4.59, 7.743], [2.07, 8.822, 10.356], [5.183, 9.162, 14.823], [10.411, 2.087, 12.883], [2.535, 0.586, 10.707], [8.337, 10.475, 8.003], [10.288, 6.881, 9.314], [7.386, 8.302, 9.051], [2.095, 4.107, 9.537], [7.338, 9.069, 11.525], [5.408, 3.419, 7.606], [9.9, 5.67, 8.308], [1.759, 9.889, 11.587], [5.046, 6.303, 11.703], [10.489, 1.35, 7.591], [3.357, 1.663, 6.311], [2.276, 5.351, 10.585], [8.288, 2.269, 6.671], [2.313, 4.522, 12.065], [3.728, 6.139, 10.711], [9.079, 5.16, 15.448], [7.589, 7.787, 10.551], [9.252, 4.658, 5.821], [2.946, 2.609, 7.592], [0.332, 9.541, 6.16], [6.628, 4.103, 15.973], [2.288, 4.052, 7.92], [7.985, 3.82, 6.352], [8.599, 2.178, 9.307], [7.602, 2.582, 10.485], [4.647, 9.438, 7.392], [2.744, 10.03, 9.459], [0.233, 6.815, 6.138], [1.908, 10.267, 8.11], [6.268, 4.406, 8.596], [8.918, 1.454, 7.909], [4.84, 5.424, 5.988], [10.359, 5.527, 14.519], [10.433, 8.205, 8.387], [5.173, 4.823, 12.458], [6.504, 3.685, 9.995], [7.622, 9.087, 7.666], [9.097, 7.143, 10.447], [4.16, 0.255, 6.538], [5.475, 5.844, 8.563], [9.383, 3.337, 12.875], [4.175, 7.852, 7.144], [10.364, 5.351, 6.776], [8.543, 8.26, 6.613], [1.026, 4.237, 6.919], [4.701, 7.629, 14.478], [3.145, 7.59, 14.906], [4.233, 2.712, 5.394], [6.907, 1.21, 10.947], [5.255, 3.833, 6.01], [1.627, 7.59, 21.992], [7.763, 0.588, 25.514], [7.878, 9.616, 21.456], [7.766, 4.088, 25.524], [2.512, 0.586, 25.514], [3.848, 9.801, 18.085], [3.807, 9.329, 25.145], [1.514, 1.794, 19.703], [8.82, 8.192, 18.588], [10.533, 2.336, 23.755], [4.161, 2.787, 11.076], [2.07, 6.404, 19.614], [3.786, 4.524, 14.834], [10.205, 7.588, 25.566], [7.811, 5.835, 23.562], [7.749, 2.379, 21.341], [6.696, 2.505, 19.736], [7.808, 9.338, 23.557], [2.297, 5.682, 21.407], [3.744, 4.2, 21.126], [6.812, 7.68, 21.804], [9.565, 9.15, 20.246], [7.812, 2.345, 23.56], [4.911, 4.466, 17.924], [2.761, 7.793, 18.43], [2.56, 5.832, 23.562], [3.81, 2.332, 25.148], [7.764, 7.589, 25.515], [5.777, 7.701, 19.659], [1.29, 4.052, 21.89], [9.059, 9.335, 25.14], [5.28, 9.331, 23.755], [1.146, 0.586, 24.04], [9.06, 2.334, 25.144], [8.851, 6.615, 20.171], [9.06, 5.835, 25.147], [3.809, 5.83, 25.15], [1.145, 7.585, 24.041], [4.953, 7.582, 25.572], [5.22, 3.792, 19.72], [4.958, 4.081, 25.574], [3.723, 0.604, 21.512], [6.394, 7.583, 24.044], [3.936, 2.227, 19.46], [5.282, 5.833, 23.761], [10.685, 0.348, 20.286], [2.512, 7.582, 25.517], [1.149, 4.086, 24.045], [6.657, 0.615, 21.905], [7.591, 5.718, 21.46], [10.204, 0.583, 25.566], [10.531, 9.336, 23.749], [2.625, 5.926, 17.074], [4.952, 0.577, 25.568], [2.562, 2.342, 23.561], [5.413, 1.266, 15.735], [6.552, 3.999, 21.96], [1.25, 0.497, 21.943], [6.023, 5.85, 17.063], [6.399, 4.085, 24.048], [2.676, 2.896, 16.93], [2.724, 2.303, 21.298], [6.104, 5.742, 20.075], [5.285, 2.335, 23.761], [2.558, 9.333, 23.558], [10.208, 4.083, 25.568], [6.394, 0.583, 24.042], [7.199, 7.186, 17.999], [2.767, 9.371, 21.468], [2.515, 4.085, 25.523], [4.024, 8.167, 20.456], [10.532, 5.835, 23.758], [0.803, 0.707, 17.144], [4.671, 7.186, 18.048], [9.067, 9.745, 17.272], [8.248, 3.47, 15.89], [5.636, 6.645, 15.317], [1.516, 8.507, 16.996], [8.151, 4.448, 17.873], [7.932, 1.631, 16.373], [1.455, 8.85, 14.973], [8.378, 0.428, 12.96], [1.767, 9.559, 19.666], [7.117, 9.184, 19.627], [2.354, 9.474, 13.008], [9.453, 5.104, 18.954], [5.714, 0.282, 12.964], [8.79, 4.189, 20.656], [9.525, 1.047, 17.246], [1.078, 4.615, 15.141], [2.852, 0.97, 18.088], [4.795, 7.381, 12.867], [10.73, 7.075, 14.424], [9.345, 1.418, 18.938], [9.938, 2.872, 16.6], [2.617, 4.49, 16.105], [3.804, 2.106, 13.623], [3.838, 3.527, 12.526], [3.021, 0.116, 15.392], [9.111, 0.848, 21.471], [9.932, 6.604, 17.98], [10.88, 4.232, 18.884], [4.608, 0.409, 14.55]]}, "run_times": ["melt and quench of 2 cells with the learned potential PET-MAD, 64 runs (175 atoms): 2,319 to 5,600 s each on 4 vCPUs (AMD EPYC, Intel Xeon).", "r²SCAN relaxation, 127 runs (175 atoms): 278 to 2,631 s each on 16 vCPUs (AMD EPYC, Intel Xeon).", "HSE06 single point, 4 runs (175 atoms): 526 to 1,227 s each on 16 vCPUs (AMD EPYC, Intel Xeon)."]}